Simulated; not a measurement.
{"formula": "NaGaSiO4", "space_group": "P6_3", "property": "effective masses", "method": {"name": "r²SCAN without spin–orbit coupling or phonons, as the bare bands' conductivity masses, averaged over each edge's carriers at 300 K", "program": "The DFT code and BoltzTraP2 26.3.1", "known_error": "We have no test on bands as narrow as its holes', whose masses depend strongly on the functional, and whose real carriers often hop as small polarons, while in our tests the electrons' masses of 12 semiconductors were 8% off HSE06's."}, "notes": ["A carrier's mass is the harmonic mean over directions.", "The distance to the next band is the least at one k-point, among the states within 0.1 eV of the edge.", "A density-of-states mass gives the effective density of states at 300 K, and can lie under the conductivity mass where a band isn't parabolic.", "Values are capped at 50 mₑ. A heavier mass is only rough, and the interpolation's noise can make it far too light.", "The remaining notes are on the crystal's structure and ground state.", "The gap in r²SCAN is typically 20 to 30% too narrow, by our tests."], "caution": "Some of these results are doubtful; see the notes after them.", "values": {"electron_mass_mₑ": 0.46, "electron_masses_by_direction_mₑ": {"in the ab plane": 0.46, "along c": 0.48}, "electron_density_of_states_mass_mₑ": 0.46, "effective_density_of_conduction_states_at_300_K_per_cm3": 7.8e+18, "conduction_bottom_at": "Γ", "distance_to_the_next_conduction_band_eV": 1.9, "hole_mass_mₑ": 22, "hole_masses_by_direction_mₑ": {"in the ab plane": "over 50", "along c": 9.1}, "hole_density_of_states_mass_mₑ": 16, "effective_density_of_valence_states_at_300_K_per_cm3": 1.6e+21, "valence_top_at": "Γ", "distance_to_the_next_valence_band_eV": 0.0}, "structure": {"cell": {"a": 8.723, "c": 8.241}, "sites": [["Na", "2a", 0, 0, 0], ["Na", "2b", "1/3", "2/3", 0.0095], ["Na", "2b", "1/3", "2/3", 0.5866], ["Ga", "6c", 0.0288, 0.343, 0.3234], ["Si", "6c", 0.0257, 0.342, 0.7085], ["O", "6c", 0.0881, 0.5345, 0.7914], ["O", "6c", 0.1048, 0.2376, 0.8111], ["O", "6c", 0.1171, 0.3811, 0.5296], ["O", "6c", 0.1885, 0.7785, 0.1921]], "relaxed_in": "r²SCAN", "starting_structure": "a calculated one from the Materials Project"}, "ground_state": {"method": "r²SCAN", "program": "dft", "energy_above_hull_meV_per_atom": 0, "magnetic_order": "none"}, "notes_on_the_results": {"notes": ["Holes, whose edge lies at Γ: 85 mₑ in the ab plane and 9.06 along c, with a harmonic mean of 22.4. Their density-of-states mass, with all bands and valleys, is 16.2 mₑ. At the edge's own wavevector, the next band lies 0.11 eV lower. Among the states within 0.1 eV of the edge, that vertical distance falls to zero.", "The interpolation failed our checks on a uniform k-mesh of 125 points, so these masses are from one of 343, with any finer points near the band edges.", "A check of the slopes at some points suggests that the interpolation makes the holes about 7% too light."]}, "run_times": {"this_property": ["r²SCAN single point with band energies, 11 runs (42 atoms, 3×3×3 k-mesh): from 8 s (bands at 5 k-points) to 4.0 min (bands at 446 k-points) on 16 vCPUs (AMD EPYC), summing to 23 min.", "r²SCAN single point with band energies, 2 runs (42 atoms, 3×3×3 k-mesh, bands at 1 k-point): 26 to 27 s each on 4 vCPUs (AMD EPYC).", "BoltzTraP2, band interpolation and Boltzmann transport, 2 runs (42 atoms, 13 bands): 5 s (105 irreducible k-points) and 44 s (710 irreducible k-points) on 4 vCPUs (AMD EPYC).", "Together these used 6.1 vCPU-hours."]}}